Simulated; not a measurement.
{"formula": "Cu3VTe2Se2", "space_group": "Cmm2", "property": "surface energy and band edges", "of": {"face": "(0 1 0)", "termination": "half a plane of Cu, with Se at 0.15 Å beneath it as cut"}, "method": {"name": "r²SCAN on a slab, with HSE06 for the band edges that are marked so", "program": "dft", "known_error": "In our tests on ten faces, ionisation energies were on average 0.4 eV off in HSE06 and 0.8 in r²SCAN, and up to 1.1 and 1.7 too low (MgO), and seven faces' affinities 0.3 and 0.4 eV off on average, and up to 0.9 and 1.2; the surface energy is untested."}, "notes": ["The band edges are the crystal's own, and leave out the face's states in the gap.", "The cut leaves half of one plane on each side, and a face that ends in a whole plane can have very different values.", "The slab is bare and stoichiometric. A learned potential (PET-OMat) chose its cut and starting positions, from which r²SCAN relaxed it, with its middle held. A reconstruction may have been missed.", "The values leave out spin–orbit coupling.", "The remaining notes are on the crystal's structure and ground state.", "r²SCAN puts Cu's and Ag's filled d levels too high, so such a compound's gap is typically 0.6 to 1.1 eV too narrow, and can close."], "structure": {"cell": {"a": 8.005, "b": 8.27, "c": 5.734}, "sites": [["Cu", "2a", 0, 0, 0], ["Cu", "4c", 0.25, 0.25, 0.4843], ["V", "2a", 0, 0, 0.4897], ["Te", "4d", 0.2613, 0, 0.7469], ["Se", "4e", 0, 0.2317, 0.2541]], "relaxed_in": "r²SCAN", "starting_structure": "a calculated one from the Materials Project", "slab": {"atoms": 40, "thickness_A": 20.7, "surface_cell": {"a": 5.73, "b": 8.0, "gamma": 90.0}}}, "values": {"surface_energy_J_per_m2": 0.62, "ionisation_energy_eV": 4.36, "electron_affinity_eV": 3.66, "ionisation_energy_hse06_eV": 4.62, "electron_affinity_hse06_eV": 3.37, "gap_at_face_eV": 0.59, "empty_surface_states_below_conduction_bottom_eV": 0.11, "tensile_surface_stress_averaged_over_directions_N_per_m": 0.0, "outer_atoms_move_out_from_slab_middle_A": {"Cu": -0.36}}, "ground_state": {"method": "r²SCAN", "program": "dft", "energy_above_hull_meV_per_atom": 2, "magnetic_order": "none"}, "notes_on_the_results": {"notes": ["The cut breaks 4.4 Cu–Se (2.40 Å) and 4.4 Cu–Te (2.56 Å) bonds per nm², besides 4.4 Cu–V (2.88 Å) contacts, for the two new faces together."]}, "run_times": {"this_property": ["The learned potential PET-OMat, first guess at the structure, which DFT may not use (8 atoms): 19 s on 4 vCPUs (Intel Xeon).", "The learned potential PET-OMat, screening and relaxations of candidate slabs, 4 runs (at most 128 atoms): from 40 s (1 face) to 3.2 min (12 faces) on 16 vCPUs (AMD EPYC), summing to 5.8 min.", "r²SCAN single point, 13 runs: from 14 s (48 atoms, 4 k-points, cell with vacuum) to 4.5 min (48 atoms, 49 k-points, cell with vacuum) on 16 vCPUs, summing to 23 min.", "r²SCAN single point, 10 runs: from 17 s (8 atoms, 150 k-points) to 4.0 min (8 atoms, 1,200 k-points) on 4 vCPUs, summing to 13 min.", "r²SCAN single point, 2 runs (cell with vacuum): 4 s (48 atoms, 16 k-points) and 5 s (32 atoms, 49 k-points) on one H100 GPU.", "r²SCAN relaxation in a fixed cell, 3 runs (cell with vacuum): from 2.5 min (32 atoms, 9 k-points, 5 steps) to 7.3 min (48 atoms, 9 k-points, 6 steps) on 4 vCPUs (Intel Xeon), summing to 13 min.", "r²SCAN relaxation in a fixed cell, 4 runs (cell with vacuum): from 32 s (24 atoms, 12 k-points, 5 steps) to 2.4 min (48 atoms, 25 k-points, 4 steps) on 16 vCPUs (Intel Xeon), summing to 5.9 min.", "r²SCAN single point with band energies, 3 runs (cell with vacuum): from 1.9 min (64 atoms, 16 k-points, bands at 13 k-points) to 5.5 min (48 atoms, 49 k-points, bands at 13 k-points) on 16 vCPUs, summing to 9.9 min.", "r²SCAN single point with band energies (8 atoms, 108 k-points, bands at 1 k-point): 18 s on 4 vCPUs (Intel Xeon).", "HSE06 single point with band energies (8 atoms, 108 k-points, bands at 7 k-points): 46 s on 16 vCPUs (AMD EPYC).", "HSE06 single point, 3 runs (cell with vacuum): from 83 s (48 atoms, 4 k-points) to 4.1 min (32 atoms, 9 k-points) on 16 vCPUs, summing to 7.2 min.", "Together these used 16 vCPU-hours and 9 s of an H100.", "These runs were for 6 cuts of its faces together."]}}